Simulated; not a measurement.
{"formula": "Y2NiAu", "space_group": "Amm2", "property": "plasma frequency and Fermi velocity", "method": {"name": "r²SCAN", "program": "The DFT code and BoltzTraP2 26.3.1", "known_error": "In our tests on 28 metals, its plasma frequencies missed the measured ones by 13% in the median and were mostly too high, most of all in the magnets Fe and FeSn, at 1.7 and 2.6 times the measured."}, "notes": ["BoltzTraP2 interpolated the bands from 396 irreducible k-points. The sums over the Fermi surface are at 300 K, without spin–orbit coupling. The plasma frequency is Drude's, unscreened. All electrons are taken to have one mean free path λ, which isn't calculated. Correlations that make electrons heavier are left out."], "values": {"plasma_frequency_eV": 4.1, "rms_fermi_velocity_1e5_m_per_s": 4.92, "resistivity_times_mean_free_path_1e-16_ohm_m2": 15.4, "lowest_plasma_frequency_eV": 3.18, "highest_plasma_frequency_eV": 4.59, "resistivity_times_mean_free_path_along_best_axis_1e-16_ohm_m2": 12.5, "resistivity_times_mean_free_path_along_worst_axis_1e-16_ohm_m2": 25.0}, "structure": {"cell": {"a": 4.461, "b": 3.803, "c": 10.409}, "sites": [["Y", "2a", 0, 0, 0], ["Y", "2b", 0.5, 0, 0.2798], ["Ni", "2a", 0, 0, 0.7205], ["Au", "2b", 0.5, 0, 0.5641]], "relaxed_in": "r²SCAN", "starting_structure": "a calculated one from the Alexandria database"}, "ground_state": {"method": "r²SCAN", "program": "dft", "energy_above_hull_meV_per_atom": 26, "magnetic_order": "none"}, "notes_on_the_results": {"notes": ["The plasma frequency is 4.59 eV along a, 4.38 along b and 3.18 along c, with a root mean square of 4.10. On their own k-mesh, these sums have 0.59 states per eV and atom at the Fermi level.", "The resistivity times λ is 12.5 × 10⁻¹⁶ Ω m² along a, 13.3 along b and 25.0 along c, with a harmonic mean of 15.4."]}, "run_times": {"this_property": ["r²SCAN single point with band energies, 3 runs (4 atoms, 480 k-points): from 17 s (bands at 150 k-points) to 35 s (bands at 320 k-points) on 4 vCPUs (Intel Xeon), summing to 74 s.", "BoltzTraP2, band interpolation and Boltzmann transport, 2 runs (4 atoms, 4 bands): 5 s (150 irreducible k-points) and 5 s (396 irreducible k-points) on 4 vCPUs (AMD EPYC).", "Together these used 5.6 vCPU-minutes."]}}